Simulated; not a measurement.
{"formula": "FeCoSb4", "space_group": "P2/m", "property": "plasma frequency and Fermi velocity", "method": {"name": "r²SCAN", "program": "The DFT code and BoltzTraP2 26.3.1", "known_error": "In our tests on 28 metals, its plasma frequencies missed the measured ones by 13% in the median and were mostly too high, most of all in the magnets Fe and FeSn, at 1.7 and 2.6 times the measured."}, "notes": ["BoltzTraP2 interpolated the bands from 428 irreducible k-points. The sums over the Fermi surface are at 300 K, without spin–orbit coupling. The plasma frequency is Drude's, unscreened. All electrons are taken to have one mean free path λ, which isn't calculated. Correlations that make electrons heavier are left out.", "These are the figures of the magnetic order that is given, and can change much with that order.", "The remaining notes are on the crystal's structure and ground state.", "r²SCAN puts the magnetic metals Cr, Fe and Co too low in energy beside many of their compounds, so one that has been made can seem unstable, most of all where that element is among its competing phases.", "r²SCAN can give a metal moments that are too large, or that the real one lacks, and can choose the wrong order."], "structure": {"cell": {"a": 5.694, "b": 3.302, "c": 6.492, "beta": 90.18}, "sites": [["Fe", "1a", 0, 0, 0], ["Co", "1h", 0.5, 0.5, 0.5], ["Sb", "2m", 0.1925, 0, 0.3555], ["Sb", "2n", 0.3043, 0.5, 0.8588]], "relaxed_in": "r²SCAN", "starting_structure": "a calculated one from the Materials Project"}, "values": {"plasma_frequency_eV": 2.33, "rms_fermi_velocity_1e5_m_per_s": 4.64, "resistivity_times_mean_free_path_1e-16_ohm_m2": 46.3, "lowest_plasma_frequency_eV": 1.21, "highest_plasma_frequency_eV": 3.56, "resistivity_times_mean_free_path_along_best_axis_1e-16_ohm_m2": 21.1, "resistivity_times_mean_free_path_along_worst_axis_1e-16_ohm_m2": 167, "spin_polarisation_of_current_percent": -9}, "ground_state": {"method": "r²SCAN", "program": "dft", "energy_above_hull_meV_per_atom": 94, "magnetic_order": "ferrimagnetic", "kind_of_order_is_decided_in_this_method": false}, "notes_on_the_results": {"notes": ["The plasma frequency is 3.56 eV along b, 1.47 at 5° from a and 1.21 at 5° from the normal to the ab plane, with a root mean square of 2.33.", "The resistivity times λ is 21.1 × 10⁻¹⁶ Ω m² along b, 87.8 at 6° from a and 167 at 6° from the normal to the ab plane, with a harmonic mean of 46.3.", "The mean plasma frequency is 1.57 eV for the majority spin and 1.72 eV for the minority spin, which add in squares. In these sums the two spins have 0.05 and 0.15 states per eV and atom, with root-mean-square velocities of 6.25 and 3.96 × 10⁵ m/s. With one relaxation time, the current's spin polarisation is 9%, in favour of the minority spin."]}, "run_times": {"this_property": ["r²SCAN single point with band energies, 3 runs (6 atoms, 720 k-points, spin-polarised): from 18 s (bands at 168 k-points) to 28 s (bands at 428 k-points) on 16 vCPUs (AMD EPYC), summing to 72 s.", "BoltzTraP2, band interpolation and Boltzmann transport, 2 runs (6 atoms, 10 bands): 5 s (168 irreducible k-points) and 6 s (428 irreducible k-points) on 4 vCPUs (AMD EPYC).", "Together these used 20 vCPU-minutes."]}}